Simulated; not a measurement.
{"material": "amorphous Ni₅₁Ta₂₄Zr₁₄P₁₁", "family": "amorphous metals", "design": {"base": "Ni", "second": "Ta", "second_percent": 24, "third": "P", "third_percent": 11, "fourth": "Zr", "fourth_percent": 14}, "nominal_atomic_percent": {"Ni": 51.0, "P": 11.0, "Ta": 24.0, "Zr": 14.0}, "method": "One cell of this glass, which learned potentials quenched from the melt and DFT then relaxed. One cell's values scatter about the glass's. So fast a quench leaves more disorder than a real glass has, and the composition may really crystallise or unmix. VASP then calculated the cells in r²SCAN at one k-point, without spin. A cell counts as relaxed if no force is over 0.15 eV/Å. For the moduli, our DFT code relaxed the atoms of this cell further, to a tolerance of 0.01 eV/Å, in r²SCAN at one k-point, at VASP's volume and with spin treated as in VASP. No atom moved by more than 0.09 Å. Our DFT code then relaxed the atoms again under each of six strains, at ±1%. A cell gives no moduli if an atom then moves by over 0.15 Å. One k-point is coarse for a metal, so a finer mesh could move the moduli either way. The moduli are Voigt's averages, an upper bound. Neighbours are counted within the mean of their solid-angle shells (but within 0.4 Å of the sum of their covalent radii for a pair of B or P with B, Si, P or Ge), and their means are over the atoms. The mean bond length is over all those pairs. The check against measurements used each kind of bond's median instead, and not this mean. The formation energy is from the elements' crystals and molecules, whose runs had their own cutoff and k-meshes, with no correction.", "check_against_measurements": {"summary": "Against measurements on amorphous metals, this method's mean error, and its root-mean-square error in a change, were: density 3% high and 9% (31 cases); Young's modulus 9% low and 17% (58 cases, and 2 with no value). Over amorphous materials of all sorts, they were 1% high and 2% for 50 bond lengths, and 1% high and 13% for 53 coordination numbers. No formation energy or thermal conductivity was compared. Magnetisations were compared almost only for alloys rich in Fe, Co and Ni. The spins start parallel, so a dilute alloy can keep a moment here and really be no ferromagnet, as Co₄₅Y₅₅ did, with 0.12 T. Moduli for which DFT relaxed the atoms under strain, as here, weren't compared with measurements. In those that were, a learned potential proposed how the atoms shift, which relaxes them less fully, and so gives stiffer values. So this record's method is probably further below measured moduli, on average, than that comparison shows.", "properties": {"density": {"bar": "missed, with an error in a change of 9%, against a bar of 5.5% and 80% for predicting no change", "least_change_taken_as_resolved": "10%"}, "Young's modulus": {"bar": "unchecked", "least_change_taken_as_resolved": "22%"}}}, "atoms_in_the_cell": {"Ni": 52, "P": 11, "Ta": 25, "Zr": 14}, "density_g_per_cm3": 10.6, "youngs_modulus_gpa": 103.747, "mean_coordination": 11.843, "mean_bond_length_angstrom": 2.738, "formation_energy_ev_per_atom": -0.385, "bulk_modulus_gpa": 188.292, "shear_modulus_gpa": 36.838, "failures": [], "structure_from_the_learned_potential": {"cubic_cell_side_angstrom": 11.313, "positions_angstrom": {"Ni": [[3.605, 10.225, 10.924], [4.891, 6.643, 8.531], [5.7, 3.784, 2.866], [6.242, 9.084, 3.829], [10.107, 7.54, 4.965], [2.514, 0.13, 1.4], [2.48, 9.29, 6.633], [9.134, 10.762, 0.895], [1.215, 2.831, 1.126], [5.619, 1.446, 2.42], [7.836, 0.473, 8.904], [3.033, 2.972, 8.921], [4.578, 4.994, 10.215], [9.442, 4.623, 8.714], [3.367, 0.753, 3.555], [7.81, 2.422, 1.772], [11.291, 2.12, 5.132], [7.461, 11.18, 2.769], [4.91, 7.965, 1.872], [2.85, 10.779, 8.608], [4.072, 5.386, 6.192], [4.436, 1.145, 0.277], [1.296, 9.469, 4.445], [1.241, 1.673, 7.936], [7.018, 5.111, 9.127], [1.809, 3.07, 3.935], [2.736, 8.015, 8.622], [8.255, 5.878, 5.066], [6.52, 5.936, 6.833], [7.047, 2.684, 9.263], [3.291, 7.155, 3.48], [10.737, 3.213, 7.255], [0.24, 10.688, 0.803], [7.319, 8.025, 5.842], [1.742, 5.149, 0.087], [6.878, 2.235, 4.31], [6.129, 4.355, 5.195], [10.827, 3.397, 2.833], [9.919, 8.489, 0.213], [0.631, 7.266, 3.478], [0.749, 7.372, 1.026], [3.687, 9.622, 4.243], [8.424, 3.988, 3.637], [4.153, 5.287, 1.506], [0.256, 5.342, 7.667], [8.663, 6.753, 10.102], [3.192, 3.362, 11.15], [4.434, 10.903, 6.835], [6.046, 1.648, 6.951], [9.062, 9.84, 7.741], [10.315, 8.485, 9.166], [3.648, 4.76, 3.918]], "P": [[7.369, 4.706, 1.758], [8.264, 7.835, 3.78], [0.651, 7.447, 8.154], [7.783, 0.97, 5.822], [10.928, 4.341, 0.781], [10.919, 11.063, 4.744], [5.637, 9.174, 11.285], [9.317, 2.197, 9.37], [0.728, 10.851, 8.244], [6.74, 7.758, 8.077], [3.675, 1.678, 7.332]], "Ta": [[5.159, 0.875, 9.246], [4.826, 9.198, 8.951], [11.029, 6.294, 10.334], [5.64, 11.292, 4.67], [3.516, 2.767, 2.125], [0.732, 0.955, 2.817], [10.146, 11.02, 9.964], [4.352, 2.64, 5.019], [1.619, 5.295, 2.564], [8.624, 4.11, 10.987], [5.773, 3.283, 0.127], [9.258, 1.445, 3.71], [0.301, 3.442, 9.719], [6.793, 10.273, 7.212], [1.212, 9.227, 10.349], [5.163, 3.922, 7.871], [11.11, 9.19, 6.494], [7.533, 8.941, 1.601], [4.792, 10.485, 1.971], [10.143, 1.808, 0.703], [2.16, 9.057, 2.121], [7.029, 0.535, 0.226], [8.571, 10.059, 4.993], [1.968, 3.608, 6.447], [7.858, 9.24, 9.971]], "Zr": [[10.053, 0.796, 7.039], [2.529, 5.491, 8.738], [8.144, 3.564, 6.584], [1.802, 6.799, 5.702], [3.341, 7.276, 11.242], [10.689, 4.788, 4.993], [4.724, 8.056, 6.076], [10.427, 9.34, 2.745], [1.864, 1.018, 10.505], [6.006, 6.313, 3.499], [9.161, 6.83, 7.469], [6.413, 6.521, 11.308], [2.045, 0.36, 5.706], [9.532, 6.235, 2.045]]}}, "structure_relaxed_by_dft": {"cubic_cell_side_angstrom": 11.293, "positions_angstrom": {"Ni": [[3.57, 10.079, 10.894], [5.028, 6.723, 8.729], [5.642, 3.805, 2.889], [6.209, 9.033, 3.928], [10.085, 7.455, 4.986], [2.467, 0.185, 1.274], [2.395, 9.2, 6.624], [9.089, 10.709, 0.979], [1.196, 2.723, 1.039], [5.504, 1.425, 2.401], [7.516, 0.302, 9.025], [2.816, 3.22, 8.783], [4.449, 4.952, 10.253], [9.428, 4.593, 8.743], [3.284, 0.649, 3.484], [7.769, 2.324, 1.781], [0.013, 2.081, 5.21], [7.381, 11.233, 2.797], [5.021, 7.916, 1.874], [2.807, 10.751, 8.59], [4.127, 5.553, 6.155], [4.447, 1.003, 0.273], [1.274, 9.598, 4.398], [1.174, 1.728, 7.798], [6.999, 5.09, 9.198], [1.753, 3.017, 3.881], [2.936, 8.237, 8.784], [8.224, 5.806, 5.094], [6.535, 5.945, 6.908], [7.068, 2.665, 9.233], [3.145, 7.053, 3.046], [10.712, 3.324, 7.162], [0.177, 10.655, 0.84], [7.462, 7.987, 5.894], [2.003, 4.979, 11.255], [6.796, 2.194, 4.257], [6.102, 4.306, 5.259], [10.751, 3.315, 2.752], [10.064, 8.513, 0.261], [0.595, 7.251, 3.395], [0.936, 7.213, 1.034], [3.659, 9.437, 4.242], [8.394, 3.952, 3.632], [4.142, 5.255, 1.535], [0.306, 5.472, 7.53], [8.796, 6.688, 10.323], [3.326, 3.065, 11.005], [4.411, 11.04, 6.879], [5.997, 1.732, 6.856], [8.962, 9.704, 7.734], [10.395, 8.45, 9.138], [3.539, 4.766, 3.989]], "P": [[7.36, 4.625, 1.79], [8.25, 7.766, 3.812], [0.839, 7.586, 8.091], [7.744, 1.027, 5.772], [11.016, 4.329, 0.718], [10.873, 11.09, 4.805], [5.737, 9.101, 0.04], [9.223, 2.09, 9.485], [0.674, 10.85, 8.24], [6.811, 7.868, 8.085], [3.61, 1.879, 7.266]], "Ta": [[4.991, 1.156, 9.226], [5.061, 9.516, 9.004], [11.192, 6.282, 10.265], [5.526, 11.266, 4.634], [3.485, 2.774, 2.076], [0.747, 0.917, 2.828], [10.044, 10.98, 9.944], [4.294, 2.571, 4.936], [1.562, 5.162, 2.478], [8.684, 4.084, 11.062], [5.796, 3.232, 0.135], [9.269, 1.423, 3.718], [0.332, 3.548, 9.594], [6.805, 10.295, 7.032], [1.172, 9.26, 10.417], [5.152, 3.996, 7.847], [11.005, 9.196, 6.49], [7.571, 8.88, 1.696], [4.765, 10.389, 1.978], [10.102, 1.754, 0.642], [2.087, 9.154, 2.118], [6.953, 0.4, 0.212], [8.517, 10.069, 4.929], [1.976, 3.707, 6.326], [7.972, 9.064, 10.049]], "Zr": [[9.945, 0.815, 7.104], [2.638, 5.721, 8.543], [8.123, 3.583, 6.617], [1.823, 6.882, 5.475], [3.36, 7.267, 11.277], [10.665, 4.778, 4.93], [4.758, 8.073, 6.268], [10.403, 9.332, 2.841], [1.778, 1.029, 10.336], [5.913, 6.295, 3.601], [9.166, 6.753, 7.549], [6.405, 6.408, 0.036], [2.065, 0.327, 5.761], [9.533, 6.174, 2.016]]}}, "run_times": ["melt and quench on the learned potential PET-MAD-S 1.6, 6 runs (98 to 102 atoms): 5,474 to 6,147 s each on 4 vCPUs (AMD EPYC).", "tight r²SCAN relaxation in our DFT code, 6 runs (98 to 102 atoms): 39 to 151 s each on 16 vCPUs (AMD EPYC, Intel Xeon).", "r²SCAN relaxations in our DFT code at a strain of each sign, 30 runs (98 to 102 atoms): 71 to 264 s each on 16 vCPUs (AMD EPYC, Intel Xeon)."]}